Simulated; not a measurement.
{"formula": "AgHg2Br6", "space_group": "C2/c", "property": "Bader charges", "method": {"name": "r²SCAN+rVV10, with Bader's analysis of the density", "program": "our DFT code", "known_error": "In our tests on over 100 crystals, our DFT code's and VASP's mean charges of an element differed by 0.01 e in the median, and by about 0.3 e at most, in perchlorates, where our DFT code's match a calculation with all the electrons."}, "notes": ["Sites are numbered by element in the order of the structure's list, and are given only where an element's atoms differ by 0.05 e or more.", "A Bader charge is not an oxidation state: in a salt it's usually smaller, and in an alloy it also counts how the atoms share the space.", "Our own script averages the atoms' charges, and gives any maximum of the density on a bond between two like atoms of a non-metal or metalloid to those atoms.", "The values leave out spin–orbit coupling.", "The remaining notes are on the crystal's structure and ground state.", "r²SCAN+rVV10 can choose the wrong magnetic order, or give one to a crystal that really has none."], "caution": "The crystal's structure or ground state is in some doubt; see the notes after the results.", "structure": {"cell": {"a": 13.872, "b": 10.52, "c": 7.981, "beta": 111.22}, "sites": [["Ag", "4e", 0, 0.0282, 0.25], ["Hg", "8f", 0.2446, 0.4312, 0.8485], ["Br", "8f", 0.1144, 0.5111, 0.967], ["Br", "8f", 0.1226, 0.1406, 0.7044], ["Br", "8f", 0.1254, 0.2053, 0.2227]], "relaxed_in": "r²SCAN+rVV10", "starting_structure": "a calculated one from the Alexandria database"}, "values": {"mean_charges_e": {"Ag": 0.64, "Hg": 0.7, "Br": -0.34}, "charges_of_unlike_sites_e": {"Br1": -0.32, "Br2": -0.43, "Br3": -0.27}, "mean_basin_volumes_Å3": {"Ag": 19.8, "Hg": 23.9, "Br": 33.9}}, "ground_state": {"method": "r²SCAN+rVV10", "program": "our DFT code", "energy_above_hull_meV_per_atom": 52, "magnetic_order": "antiferromagnetic"}, "notes_on_the_results": {"notes": ["The remaining notes are on the crystal's structure and ground state.", "The crystal's relaxation moved far from the starting structure.", "The ground state's band edges weren't searched for again with spin–orbit coupling, so its gap with that may be too wide.", "In r²SCAN+rVV10, a gap as narrow as this crystal's is often half the real one, or less."]}, "run_times": {"this_property": ["Our DFT code, r²SCAN+rVV10 single point with Bader charges (36 atoms, 36 k-points, spin-polarised): 2.0 min on 16 vCPUs (Intel Xeon)."]}}